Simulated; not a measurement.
{"formula": "Na2IrAgH6", "space_group": "P-3m1", "property": "Mössbauer parameters", "of": {"nucleus": "193Ir"}, "method": {"name": "r²SCAN", "program": "dft", "known_error": "These runs use's own PAW data, which differ from the ground state's."}, "notes": ["Spin–orbit coupling is left out, which can move the gradients at and beside Ir. In our tests it moved some heavy elements' by next to nothing, and Bi's in Bi₂Se₃ by over half.", "The remaining notes are on the crystal's structure and ground state.", "The gap in r²SCAN is typically 20 to 30% too narrow, by our tests.", "With spin–orbit coupling a gap in r²SCAN is usually too narrow, so it needn't be nearer the real one than the gap without."], "values": {"sites": {"Ir": {"isomer_shift_mm_per_s": 0.14, "quadrupole_splitting_mm_per_s": 1.87, "Vzz_1e21_V_per_m2": 12.1, "asymmetry": 0, "Vzz_axis": "along c"}}}, "structure": {"cell": {"a": 5.18, "c": 5.387}, "sites": [["Na", "2d", "1/3", "2/3", 0.155], ["Ir", "1a", 0, 0, 0], ["Ag", "1b", 0, 0, 0.5], ["H", "6i", 0.154, 0.846, 0.8245]], "relaxed_in": "r²SCAN", "starting_structure": "a calculated one from the Alexandria database"}, "ground_state": {"method": "r²SCAN", "program": "dft", "energy_above_hull_meV_per_atom": 47, "magnetic_order": "none"}, "notes_on_the_results": {"notes": ["The parameters are for atoms at rest. Velocities are for the γ ray of 73 keV. The splitting has the sign of eQVzz, for the ground level's tabulated quadrupole moment Q of +751 mb (Stone, IAEA, INDC(NDS)-0833, 2021).", "By Löwdin's projections in the DFT code, Ir's d orbitals hold 8.16 electrons, and dxy + dx²−y² − (dxz + dyz)/2 − dz² is +0.09, with z along the axis of Vzz. These counts move charge from anions to cations, so they compare only between sites with like neighbours, and to about 0.03 electron. A positive imbalance makes Vzz more positive, but uneven p orbitals, which aren't counted, often outweigh it.", "The isomer shift is against Ir metal, from the density at the nucleus by a straight line that is fitted to the measured shifts of 7 sites. So few sites make the known error itself unsure, and five of them are complex ions, which we calculated in salts of our own choice."]}, "run_times": {"this_property": ["r²SCAN single point with electric field gradients (10 atoms, 7×7×7 k-mesh): 15 s on 4 vCPUs (Intel Xeon).", "r²SCAN single point (10 atoms, 7×7×7 k-mesh): 14 s on 4 vCPUs (Intel Xeon).", "Together these used 1.9 vCPU-minutes."]}}